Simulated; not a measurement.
{"pair": "Ti–Te", "atomic_numbers": [22, 52], "series": ["Short-range repulsion between Ti and another atom", "Short-range repulsion between Te and another atom"], "about": "The energy of two neutral atoms as they're pushed together, over that of the separate atoms in the same method. It sets how an ion scatters and slows in plasma etching, sputtering and implantation. Each value is that of the lowest electronic state found with the nuclei at rest. A real collision can be too fast to stay in that state, and can eject electrons, and in a solid the neighbours change the last few eV.", "method": "All-electron calculations in PySCF, spin-unrestricted, with scalar relativity (spin-free X2C), Gaussian nuclei, density fitting and no spin–orbit coupling. The basis is Dyall's uncontracted all-electron triple-zeta one, to which we added even-tempered diffuse functions, and d and f functions in its gaps. It has no counterpoise correction. Of the functionals, r²SCAN is the main one, and only ωB97M-V has a term for dispersion.", "search": "At each distance r²SCAN searched the spins and the numbers of filled σ, π, δ and φ orbitals, in the like double-zeta basis, with real orbitals and the symmetry C2v. It moved one electron at a time, tried the neighbouring distances' configurations and orbitals, and tried opposite spins on the two atoms. The other methods ranked up to twelve of its configurations within 2 eV of its lowest, in that basis. Its own lowest few and each of theirs were then run in the triple-zeta basis, where each method gives its lowest. They all start from r²SCAN's orbitals, so they can miss a state that it puts higher or lacks, as where Hartree–Fock would part the two spins further, or slide into another of the same symmetry. No solution's stability was tested, so one may be a saddle point, and too high. For each free atom, up to eight within 2 eV were run in every method. A d-block atom was also run from every high-spin filling of its s and d orbitals, and of their hybrids. Under about 100 eV, Hartree–Fock then made a like search of its own for the pair, and gives the lower of its two results. MP2 and CCSD(T) weren't run on that search's states.", "correlated_methods": "CCSD(T) is unrestricted MP2 in the triple-zeta basis, plus the difference between CCSD(T) and MP2 in the double-zeta one, without its highest empty orbitals. For the pair it's the lowest over the configurations that are lowest in r²SCAN, ωB97M-V or MP2. A run with an amplitude over 0.6 has broken down, and isn't counted, for the pair or for an atom. CCSD(T) also needs the same Hartree–Fock determinant in both bases. So under 100 eV it isn't given where a jump in the difference between their MP2 correlation energies suggests otherwise, as at about 0.2% of points. MP2 and CCSD(T) correlate the outer 36 of the 74 electrons, and are given only at distances where a gap still lies between those and the rest. In MP2 tests of four heavy pairs that freeze shallow shells, that raised the repulsion by up to 4% at 20 to 110 eV, and by up to 16% at a few eV.", "formulas": "ZBL, Kr–C and Molière aren't calculations of this pair. They're the general screened Coulomb formulas that simulators of sputtering and implantation use, with the last two on Firsov's screening length, as in SDTrimSP's manual (Mutzke et al., report IPP 2019-02).", "numerical_checks": "A sample of 89 pairs was searched again, about twice as widely. Atoms with open d shells are the hardest to search, and there is one such atom in 39 of those pairs, and two in 14. Of the sample's 1845 distances, the second search was over 0.05 eV lower at 5 (at worst by 0.08 eV, for Mg–La at 2.2 Å, or 4% of its energy of 2.11 eV), and the first at 4 (at worst by 0.12 eV, for Br–Zr at 2 Å, or 7.1% of its energy of -1.67 eV). At 24 test geometries of 12 pairs, a much finer grid, exact integrals on the same density, and dropping fewer nearly dependent functions each moved r²SCAN's repulsion by at most 0.004 eV, and at most 0.7%.", "lab_check": "This sort of pair hasn't been checked against measurements, which we have only for pairs of noble gases. Pairs of noble gases missed our check against 26 curves of 14 pairs, which were fitted to the scattering of fast beams between 1954 and 1974, and mostly come from one review (Leonas, Sov. Phys. Usp. 15, 266 (1973)). At the middles of those curves, from 0.4 to 78 eV, r²SCAN's closest approach is off by a mean 5.4% (the mark was 5%, the signed mean is +3.7% and the worst 13%), CCSD(T)'s by 5.4% and the ZBL formula's by 9.7%. In its changes between pairs, of a mean 0.61 Å, r²SCAN is off by 21% (the mark was a third), with the right sign in 219 of the 222 over 0.1 Å.", "doubts": ["CCSD(T) puts the free Ti atom's configuration that is lowest in r²SCAN 0.9 eV over another. So the two methods' curves end in unlike atoms, and r²SCAN's last few eV are less sure, as are the formulas' errors against them.", "Some of these results are doubtful; see the notes after them."], "free_atoms_in_r²SCAN": {"Ti": {"spin": 4, "highest_filled_level_eV": -2.77, "spin_in_other_methods": {"PBE0": 2, "ωB97M-V": 2, "Hartree–Fock": 2, "MP2": 2, "CCSD(T)": 2}}, "Te": {"spin": 2, "highest_filled_level_eV": -5.5}}, "energies_eV": [{"distance_Å": 0.25, "r²SCAN": 11593.6, "LDA": 11565.2, "PBE0": 11589.0, "ωB97M-V": 11595.0, "Hartree–Fock": 11617.4, "MP2": 11604.7, "CCSD(T)": 11607.2, "ZBL": 11604.7, "Kr–C": 11224.2, "Molière": 11298.3}, {"distance_Å": 0.3, "r²SCAN": 7467.8, "LDA": 7446.4, "PBE0": 7463.4, "ωB97M-V": 7468.3, "Hartree–Fock": 7480.4, "MP2": 7473.2, "CCSD(T)": 7474.5, "ZBL": 7495.8, "Kr–C": 7281.6, "Molière": 7610.5}, {"distance_Å": 0.35, "r²SCAN": 5039.5, "LDA": 5021.3, "PBE0": 5035.9, "ωB97M-V": 5039.8, "Hartree–Fock": 5050.4, "MP2": 5042.7, "CCSD(T)": 5044.0, "ZBL": 5056.0, "Kr–C": 4920.9, "Molière": 5363.4}, {"distance_Å": 0.4, "r²SCAN": 3537.7, "LDA": 3521.7, "PBE0": 3535.0, "ωB97M-V": 3538.6, "Hartree–Fock": 3548.5, "MP2": 3541.7, "CCSD(T)": 3542.9, "ZBL": 3527.5, "Kr–C": 3431.4, "Molière": 3901.1}, {"distance_Å": 0.45, "r²SCAN": 2571.4, "LDA": 2557.4, "PBE0": 2569.3, "ωB97M-V": 2572.6, "Hartree–Fock": 2582.4, "MP2": 2575.4, "CCSD(T)": 2576.8, "ZBL": 2528.9, "Kr–C": 2453.8, "Molière": 2902.4}, {"distance_Å": 0.5, "r²SCAN": 1911.6, "LDA": 1899.1, "PBE0": 1909.9, "ωB97M-V": 1912.6, "Hartree–Fock": 1923.0, "MP2": 1914.8, "CCSD(T)": 1916.5, "ZBL": 1853.5, "Kr–C": 1791.8, "Molière": 2195.8}, {"distance_Å": 0.6, "r²SCAN": 1060.9, "LDA": 1051.6, "PBE0": 1059.6, "ωB97M-V": 1062.0, "Hartree–Fock": 1070.0, "MP2": 1062.7, "CCSD(T)": 1064.2, "ZBL": 1048.9, "Kr–C": 1004.9, "Molière": 1301.9}, {"distance_Å": 0.7, "r²SCAN": 620.9, "LDA": 613.5, "PBE0": 620.1, "ωB97M-V": 622.1, "Hartree–Fock": 629.8, "MP2": 621.8, "CCSD(T)": 623.7, "ZBL": 625.5, "Kr–C": 593.8, "Molière": 797.3}, {"distance_Å": 0.8, "r²SCAN": 389.5, "LDA": 383.4, "PBE0": 389.0, "ωB97M-V": 390.6, "Hartree–Fock": 398.2, "MP2": 389.6, "CCSD(T)": 391.7, "ZBL": 387.7, "Kr–C": 364.8, "Molière": 499.2}, {"distance_Å": 0.9, "r²SCAN": 257.2, "LDA": 252.0, "PBE0": 256.8, "ωB97M-V": 258.1, "Hartree–Fock": 265.2, "MP2": 256.8, "CCSD(T)": 258.8, "ZBL": 247.7, "Kr–C": 230.8, "Molière": 317.7}, {"distance_Å": 1.0, "r²SCAN": 173.6, "LDA": 168.6, "PBE0": 173.2, "ωB97M-V": 174.2, "Hartree–Fock": 181.4, "MP2": 172.9, "CCSD(T)": 174.8, "ZBL": 162.3, "Kr–C": 149.2, "Molière": 204.8}, {"distance_Å": 1.1, "r²SCAN": 116.8, "LDA": 112.6, "PBE0": 116.7, "ωB97M-V": 117.7, "Hartree–Fock": 123.0, "MP2": 116.3, "CCSD(T)": 118.1, "ZBL": 108.6, "Kr–C": 98.14, "Molière": 133.3}, {"distance_Å": 1.2, "r²SCAN": 76.94, "LDA": 73.65, "PBE0": 77.0, "ωB97M-V": 78.03, "Hartree–Fock": 82.92, "MP2": 76.87, "CCSD(T)": 78.21, "ZBL": 74.01, "Kr–C": 65.38, "Molière": 87.52}, {"distance_Å": 1.3, "r²SCAN": 51.07, "LDA": 47.81, "PBE0": 51.19, "ωB97M-V": 52.0, "Hartree–Fock": 56.46, "MP2": 51.04, "CCSD(T)": 51.97, "ZBL": 51.32, "Kr–C": 44.0, "Molière": 57.86}, {"distance_Å": 1.4, "r²SCAN": 33.89, "LDA": 31.3, "PBE0": 34.07, "ωB97M-V": 35.02, "Hartree–Fock": 38.97, "MP2": 33.98, "CCSD(T)": 34.97, "ZBL": 36.15, "Kr–C": 29.85, "Molière": 38.48}, {"distance_Å": 1.5, "r²SCAN": 22.3, "LDA": 19.76, "PBE0": 22.31, "ωB97M-V": 22.97, "Hartree–Fock": 26.98, "MP2": 22.06, "CCSD(T)": 22.85, "ZBL": 25.83, "Kr–C": 20.39, "Molière": 25.72}, {"distance_Å": 1.6, "r²SCAN": 13.85, "LDA": 11.57, "PBE0": 13.9, "ωB97M-V": 14.55, "Hartree–Fock": 18.35, "MP2": 13.67, "CCSD(T)": 14.43, "ZBL": 18.7, "Kr–C": 14.0, "Molière": 17.27}, {"distance_Å": 1.8, "r²SCAN": 3.682, "LDA": 1.77, "PBE0": 3.788, "ωB97M-V": 4.438, "Hartree–Fock": 7.702, "MP2": 3.775, "CCSD(T)": 4.23, "ZBL": 10.15, "Kr–C": 6.689, "Molière": 7.874}, {"distance_Å": 2.0, "r²SCAN": -1.128, "LDA": -2.75, "PBE0": -0.993, "ωB97M-V": -0.364, "Hartree–Fock": 2.398, "MP2": -0.758, "CCSD(T)": -0.494, "ZBL": 5.729, "Kr–C": 3.239, "Molière": 3.635}, {"distance_Å": 2.2, "r²SCAN": -3.129, "LDA": -4.54, "PBE0": -2.966, "ωB97M-V": -2.341, "Hartree–Fock": -0.024, "MP2": -2.516, "CCSD(T)": -2.478, "ZBL": 3.337, "Kr–C": 1.586, "Molière": 1.695}], "closest_approach": {"about": "The turning point of a head-on collision with that energy in the centre-of-mass frame, by interpolating each method's energies.", "values": [{"energy_eV": 1, "distance_Å": {"r²SCAN": 1.891, "LDA": 1.825, "PBE0": 1.896, "ωB97M-V": 1.924, "Hartree–Fock": 2.066, "MP2": 1.9, "CCSD(T)": 1.917, "ZBL": 2.679, "Kr–C": 2.33, "Molière": 2.34}, "formulas'_errors_in_%_of_r²SCAN's_distance": {"ZBL": 41.7, "Kr–C": 23.2, "Molière": 23.7}, "of_the_methods_but_Hartree–Fock": {"spread_in_%_of_r²SCAN's_distance": 5.2, "against_ZBL": "all stop the atoms closer together"}}, {"energy_eV": 3, "distance_Å": {"r²SCAN": 1.821, "LDA": 1.764, "PBE0": 1.824, "ωB97M-V": 1.845, "Hartree–Fock": 1.973, "MP2": 1.825, "CCSD(T)": 1.839, "ZBL": 2.241, "Kr–C": 2.021, "Molière": 2.05}, "formulas'_errors_in_%_of_r²SCAN's_distance": {"ZBL": 23.1, "Kr–C": 11.0, "Molière": 12.6}, "of_the_methods_but_Hartree–Fock": {"spread_in_%_of_r²SCAN's_distance": 4.4, "against_ZBL": "all stop the atoms closer together"}}, {"energy_eV": 10, "distance_Å": {"r²SCAN": 1.66, "LDA": 1.624, "PBE0": 1.661, "ωB97M-V": 1.673, "Hartree–Fock": 1.744, "MP2": 1.658, "CCSD(T)": 1.669, "ZBL": 1.805, "Kr–C": 1.691, "Molière": 1.739}, "formulas'_errors_in_%_of_r²SCAN's_distance": {"ZBL": 8.8, "Kr–C": 1.9, "Molière": 4.8}, "of_the_methods_but_Hartree–Fock": {"spread_in_%_of_r²SCAN's_distance": 2.9, "against_ZBL": "all stop the atoms closer together"}}, {"energy_eV": 30, "distance_Å": {"r²SCAN": 1.43, "LDA": 1.41, "PBE0": 1.431, "ωB97M-V": 1.438, "Hartree–Fock": 1.471, "MP2": 1.43, "CCSD(T)": 1.437, "ZBL": 1.455, "Kr–C": 1.399, "Molière": 1.462}, "formulas'_errors_in_%_of_r²SCAN's_distance": {"ZBL": 1.8, "Kr–C": -2.2, "Molière": 2.2}, "of_the_methods_but_Hartree–Fock": {"spread_in_%_of_r²SCAN's_distance": 1.9, "against_ZBL": "all stop the atoms closer together"}}, {"energy_eV": 100, "distance_Å": {"r²SCAN": 1.137, "LDA": 1.128, "PBE0": 1.137, "ωB97M-V": 1.14, "Hartree–Fock": 1.152, "MP2": 1.137, "CCSD(T)": 1.141, "ZBL": 1.121, "Kr–C": 1.095, "Molière": 1.168}, "formulas'_errors_in_%_of_r²SCAN's_distance": {"ZBL": -1.4, "Kr–C": -3.7, "Molière": 2.7}, "of_the_methods_but_Hartree–Fock": {"spread_in_%_of_r²SCAN's_distance": 1.1, "against_ZBL": "all stop the atoms farther apart"}}, {"energy_eV": 300, "distance_Å": {"r²SCAN": 0.862, "LDA": 0.858, "PBE0": 0.862, "ωB97M-V": 0.863, "Hartree–Fock": 0.869, "MP2": 0.862, "CCSD(T)": 0.863, "ZBL": 0.857, "Kr–C": 0.842, "Molière": 0.913}, "formulas'_errors_in_%_of_r²SCAN's_distance": {"ZBL": -0.6, "Kr–C": -2.3, "Molière": 5.9}, "of_the_methods_but_Hartree–Fock": {"spread_in_%_of_r²SCAN's_distance": 0.7, "against_ZBL": "all stop the atoms farther apart"}}, {"energy_eV": 1000, "distance_Å": {"r²SCAN": 0.611, "LDA": 0.609, "PBE0": 0.61, "ωB97M-V": 0.611, "Hartree–Fock": 0.612, "MP2": 0.611, "CCSD(T)": 0.611, "ZBL": 0.609, "Kr–C": 0.601, "Molière": 0.653}, "formulas'_errors_in_%_of_r²SCAN's_distance": {"ZBL": -0.3, "Kr–C": -1.6, "Molière": 7.0}, "of_the_methods_but_Hartree–Fock": {"spread_in_%_of_r²SCAN's_distance": 0.4, "against_ZBL": "all stop the atoms farther apart"}}, {"energy_eV": 3000, "distance_Å": {"r²SCAN": 0.4253, "LDA": 0.4245, "PBE0": 0.4252, "ωB97M-V": 0.4254, "Hartree–Fock": 0.4259, "MP2": 0.4255, "CCSD(T)": 0.4256, "ZBL": 0.4239, "Kr–C": 0.4196, "Molière": 0.4443}, "formulas'_errors_in_%_of_r²SCAN's_distance": {"ZBL": -0.3, "Kr–C": -1.3, "Molière": 4.5}, "of_the_methods_but_Hartree–Fock": {"spread_in_%_of_r²SCAN's_distance": 0.3, "against_ZBL": "all stop the atoms farther apart"}}]}, "momentum_transfer_cross_section": {"about": "The classical scattering integral of 1 − cos θ over the impact area, at that energy in the centre-of-mass frame, by our own quadrature. A calculated curve counts only where it's positive, so the pair's attraction is left out. The nuclear stopping is the energy that the moving atom loses to one at rest, integrated over the impact area, and so is that area times half its loss in a head-on collision. It's for the elements' mean masses, and leaves out electronic stopping.", "values": [{"energy_eV": 100, "area_Å²": {"r²SCAN": 4.75, "LDA": 4.66, "PBE0": 4.75, "ωB97M-V": 4.78, "Hartree–Fock": 4.9, "MP2": 4.75, "CCSD(T)": 4.78, "ZBL": 4.62, "Kr–C": 4.39, "Molière": 4.92}, "formulas'_errors_in_%_of_r²SCAN's_area": {"ZBL": -2.7, "Kr–C": -7.6, "Molière": 3.5}, "nuclear_stopping": {"Ti on Te": {"energy_in_the_laboratory_eV": 138, "eV_Å²": {"r²SCAN": 259.0, "ZBL": 252.0}}, "Te on Ti": {"energy_in_the_laboratory_eV": 367, "eV_Å²": {"r²SCAN": 691.0, "ZBL": 672.0}}}}, {"energy_eV": 300, "area_Å²": {"r²SCAN": 2.88, "LDA": 2.85, "PBE0": 2.88, "ωB97M-V": 2.89, "Hartree–Fock": 2.93, "MP2": 2.88, "CCSD(T)": 2.89, "ZBL": 2.77, "Kr–C": 2.68, "Molière": 3.11}, "formulas'_errors_in_%_of_r²SCAN's_area": {"ZBL": -3.8, "Kr–C": -7.2, "Molière": 7.9}, "nuclear_stopping": {"Ti on Te": {"energy_in_the_laboratory_eV": 413, "eV_Å²": {"r²SCAN": 472.0, "ZBL": 454.0}}, "Te on Ti": {"energy_in_the_laboratory_eV": 1100, "eV_Å²": {"r²SCAN": 1260.0, "ZBL": 1210.0}}}}, {"energy_eV": 1000, "area_Å²": {"r²SCAN": 1.47, "LDA": 1.46, "PBE0": 1.46, "ωB97M-V": 1.47, "Hartree–Fock": 1.48, "MP2": 1.47, "CCSD(T)": 1.47, "ZBL": 1.46, "Kr–C": 1.42, "Molière": 1.68}, "formulas'_errors_in_%_of_r²SCAN's_area": {"ZBL": -0.5, "Kr–C": -3.3, "Molière": 14.8}, "nuclear_stopping": {"Ti on Te": {"energy_in_the_laboratory_eV": 1375, "eV_Å²": {"r²SCAN": 799.0, "ZBL": 795.0}}, "Te on Ti": {"energy_in_the_laboratory_eV": 3666, "eV_Å²": {"r²SCAN": 2130.0, "ZBL": 2120.0}}}}, {"energy_eV": 3000, "area_Å²": {"r²SCAN": 0.749, "LDA": 0.746, "PBE0": 0.749, "ωB97M-V": 0.75, "Hartree–Fock": 0.752, "MP2": 0.75, "CCSD(T)": 0.751, "ZBL": 0.739, "Kr–C": 0.723, "Molière": 0.837}, "formulas'_errors_in_%_of_r²SCAN's_area": {"ZBL": -1.4, "Kr–C": -3.5, "Molière": 11.7}, "nuclear_stopping": {"Ti on Te": {"energy_in_the_laboratory_eV": 4125, "eV_Å²": {"r²SCAN": 1230.0, "ZBL": 1210.0}}, "Te on Ti": {"energy_in_the_laboratory_eV": 10997, "eV_Å²": {"r²SCAN": 3270.0, "ZBL": 3220.0}}}}]}, "electronic_states": {"about": "In r²SCAN. The screening is the energy as a share of the bare nuclei's repulsion. The spin is the excess of electrons with one spin over those with the other, or 2S. Where S² is well over S(S + 1), the determinant mixes several spin states, and its spin needn't be the true ground state's. Other methods' spins are given where their lowest configuration's differs. A dipole is positive if the second atom's end is. The next configuration's energy is over the lowest's, and is given only where one that was run lies within 1 eV. It has to differ in its numbers of σ, π, δ or φ electrons, or of doubly filled orbitals.", "values": [{"distance_Å": 0.25, "screening": 0.176, "electrons": "30 σ, 29 π, 12 δ, 3 φ", "spin": 2, "S²": 2.02, "highest_filled_level_eV": -2.06, "dipole_D": -1.39, "starts_tried": 25}, {"distance_Å": 0.3, "screening": 0.136, "electrons": "29 σ, 32 π, 12 δ, 1 φ", "spin": 2, "S²": 2.01, "highest_filled_level_eV": -5.11, "dipole_D": 0.82, "next_configuration_eV": 0.12, "starts_tried": 14}, {"distance_Å": 0.35, "screening": 0.107, "electrons": "30 σ, 32 π, 12 δ", "spin": 0, "S²": 0.03, "highest_filled_level_eV": -5.14, "dipole_D": 1.85, "next_configuration_eV": 0.6, "starts_tried": 10}, {"distance_Å": 0.4, "screening": 0.0859, "electrons": "30 σ, 32 π, 12 δ", "spin": 0, "S²": 0.67, "highest_filled_level_eV": -5.24, "dipole_D": 0.13, "next_configuration_eV": 0.31, "starts_tried": 10}, {"distance_Å": 0.45, "screening": 0.0702, "electrons": "30 σ, 32 π, 12 δ", "spin": 2, "S²": 2.01, "highest_filled_level_eV": -5.0, "dipole_D": -0.28, "starts_tried": 11}, {"distance_Å": 0.5, "screening": 0.058, "electrons": "30 σ, 32 π, 12 δ", "spin": 0, "S²": 0.0, "highest_filled_level_eV": -5.37, "dipole_D": -5.52, "starts_tried": 8}, {"distance_Å": 0.6, "screening": 0.0386, "electrons": "30 σ, 32 π, 12 δ", "spin": 0, "S²": 0.0, "highest_filled_level_eV": -4.36, "dipole_D": -4.34, "starts_tried": 8}, {"distance_Å": 0.7, "screening": 0.0264, "electrons": "30 σ, 32 π, 12 δ", "spin": 0, "S²": 0.0, "highest_filled_level_eV": -4.57, "dipole_D": -3.19, "starts_tried": 10}, {"distance_Å": 0.8, "screening": 0.0189, "electrons": "30 σ, 32 π, 12 δ", "spin": 0, "S²": 0.0, "highest_filled_level_eV": -4.98, "dipole_D": -3.27, "starts_tried": 11}, {"distance_Å": 0.9, "screening": 0.0141, "electrons": "30 σ, 32 π, 12 δ", "spin": 0, "S²": 0.0, "highest_filled_level_eV": -5.21, "dipole_D": -4.05, "starts_tried": 16}, {"distance_Å": 1.0, "screening": 0.0105, "electrons": "30 σ, 32 π, 12 δ", "spin": 0, "S²": 0.0, "highest_filled_level_eV": -3.85, "dipole_D": -3.99, "next_configuration_eV": 0.68, "starts_tried": 18}, {"distance_Å": 1.1, "screening": 0.0078, "electrons": "31 σ, 33 π, 10 δ", "spin": 4, "S²": 6.03, "highest_filled_level_eV": -4.46, "dipole_D": -0.77, "spin_in_other_methods": {"LDA": 0, "PBE0": 2, "ωB97M-V": 0, "MP2": 0, "CCSD(T)": 0}, "next_configuration_eV": 0.04, "starts_tried": 20}, {"distance_Å": 1.2, "screening": 0.0056, "electrons": "31 σ, 33 π, 10 δ", "spin": 4, "S²": 6.03, "highest_filled_level_eV": -3.77, "dipole_D": -0.85, "next_configuration_eV": 0.67, "starts_tried": 36}, {"distance_Å": 1.3, "screening": 0.00403, "electrons": "31 σ, 33 π, 10 δ", "spin": 4, "S²": 6.02, "highest_filled_level_eV": -3.42, "dipole_D": -0.56, "spin_in_other_methods": {"LDA": 2, "ωB97M-V": 2, "CCSD(T)": 2}, "next_configuration_eV": 0.17, "starts_tried": 38}, {"distance_Å": 1.4, "screening": 0.00288, "electrons": "32 σ, 32 π, 10 δ", "spin": 4, "S²": 6.03, "highest_filled_level_eV": -3.61, "dipole_D": -0.58, "spin_in_other_methods": {"LDA": 2, "ωB97M-V": 2, "CCSD(T)": 2}, "next_configuration_eV": 0.36, "starts_tried": 35}, {"distance_Å": 1.5, "screening": 0.00203, "electrons": "33 σ, 32 π, 9 δ", "spin": 2, "S²": 2.02, "highest_filled_level_eV": -4.0, "dipole_D": -1.09, "spin_in_other_methods": {"Hartree–Fock": 4}, "next_configuration_eV": 0.04, "starts_tried": 38}, {"distance_Å": 1.6, "screening": 0.00135, "electrons": "33 σ, 32 π, 9 δ", "spin": 2, "S²": 2.02, "highest_filled_level_eV": -4.15, "dipole_D": -2.19, "next_configuration_eV": 0.26, "starts_tried": 34}, {"distance_Å": 1.8, "screening": 0.000402, "electrons": "33 σ, 32 π, 9 δ", "spin": 2, "S²": 2.03, "highest_filled_level_eV": -4.13, "dipole_D": -3.69, "spin_in_other_methods": {"MP2": 0, "CCSD(T)": 0}, "next_configuration_eV": 0.82, "starts_tried": 30}, {"distance_Å": 2.0, "screening": -0.000137, "electrons": "33 σ, 32 π, 9 δ", "spin": 2, "S²": 2.04, "highest_filled_level_eV": -4.31, "dipole_D": -4.45, "starts_tried": 27}, {"distance_Å": 2.2, "screening": -0.000418, "electrons": "33 σ, 32 π, 9 δ", "spin": 2, "S²": 2.06, "highest_filled_level_eV": -4.66, "dipole_D": -5.12, "next_configuration_eV": 0.87, "starts_tried": 27}]}, "convergence_with_the_basis": [{"distance_Å": 0.45, "r²SCAN_eV": {"double_zeta": 2610.2, "triple_zeta": 2571.4, "quadruple_zeta": 2565.0}, "triple_over_quadruple_in_%": 0.3}, {"distance_Å": 0.9, "r²SCAN_eV": {"double_zeta": 263.4, "triple_zeta": 257.2, "quadruple_zeta": 256.3}, "triple_over_quadruple_in_%": 0.4}, {"distance_Å": 1.4, "r²SCAN_eV": {"double_zeta": 34.17, "triple_zeta": 33.89, "quadruple_zeta": 33.82}, "triple_over_quadruple_in_%": 0.2}, {"distance_Å": 1.8, "r²SCAN_eV": {"double_zeta": 3.664, "triple_zeta": 3.682, "quadruple_zeta": 3.675}, "triple_over_quadruple_in_%": 0.2}], "against_VASP": {"about": "How close VASP's PAW files can come. These are other runs than those above: r²SCAN without spin and with Fermi smearing of 0.3 eV, for the pair and its atoms, so that both codes treat spin and occupations alike. The values are free energies. VASP had its PBE-made files, a cubic box of 11 Å and the stated cutoff. Its error is against PySCF with all electrons, and includes those of its frozen cores, its overlapping spheres, its cutoff and its box, and that of PySCF's basis. The box's reached 3.5% in tests with Cs, at 3 eV. VASP's error is given as a percentage only where the all-electron repulsion is over 3 eV. A null is a run that didn't converge or finish, as VASP's may not where its spheres overlap far.", "values": [{"distance_Å": 0.9, "all_electrons_eV": 256.2, "VASP_eV": {"Ti and Te at 400 eV": 33.09, "Ti_pv and Te at 400 eV": 56.59, "Ti_sv_GW and Te_sv_GW at 900 eV": 294.3}, "error_in_%": {"Ti and Te at 400 eV": -87.1, "Ti_pv and Te at 400 eV": -77.9, "Ti_sv_GW and Te_sv_GW at 900 eV": 14.9}}, {"distance_Å": 1.0, "all_electrons_eV": 172.5, "VASP_eV": {"Ti and Te at 400 eV": 28.19, "Ti_pv and Te at 400 eV": 41.3, "Ti_sv_GW and Te_sv_GW at 900 eV": 185.3}, "error_in_%": {"Ti and Te at 400 eV": -83.7, "Ti_pv and Te at 400 eV": -76.1, "Ti_sv_GW and Te_sv_GW at 900 eV": 7.4}}, {"distance_Å": 1.1, "all_electrons_eV": 115.6, "VASP_eV": {"Ti and Te at 400 eV": 25.59, "Ti_pv and Te at 400 eV": 33.91, "Ti_sv_GW and Te_sv_GW at 900 eV": 119.1}, "error_in_%": {"Ti and Te at 400 eV": -77.9, "Ti_pv and Te at 400 eV": -70.7, "Ti_sv_GW and Te_sv_GW at 900 eV": 3.0}}, {"distance_Å": 1.2, "all_electrons_eV": 76.7, "VASP_eV": {"Ti and Te at 400 eV": 23.56, "Ti_pv and Te at 400 eV": 29.6, "Ti_sv_GW and Te_sv_GW at 900 eV": 78.11}, "error_in_%": {"Ti and Te at 400 eV": -69.3, "Ti_pv and Te at 400 eV": -61.4, "Ti_sv_GW and Te_sv_GW at 900 eV": 1.8}}, {"distance_Å": 1.3, "all_electrons_eV": 50.62, "VASP_eV": {"Ti and Te at 400 eV": 21.24, "Ti_pv and Te at 400 eV": 25.81, "Ti_sv_GW and Te_sv_GW at 900 eV": 51.46}, "error_in_%": {"Ti and Te at 400 eV": -58.1, "Ti_pv and Te at 400 eV": -49.0, "Ti_sv_GW and Te_sv_GW at 900 eV": 1.7}}, {"distance_Å": 1.4, "all_electrons_eV": 33.57, "VASP_eV": {"Ti and Te at 400 eV": 18.08, "Ti_pv and Te at 400 eV": 21.5, "Ti_sv_GW and Te_sv_GW at 900 eV": 33.86}, "error_in_%": {"Ti and Te at 400 eV": -46.1, "Ti_pv and Te at 400 eV": -36.0, "Ti_sv_GW and Te_sv_GW at 900 eV": 0.9}}, {"distance_Å": 1.5, "all_electrons_eV": 21.77, "VASP_eV": {"Ti and Te at 400 eV": 14.09, "Ti_pv and Te at 400 eV": 16.53, "Ti_sv_GW and Te_sv_GW at 900 eV": 21.78}, "error_in_%": {"Ti and Te at 400 eV": -35.3, "Ti_pv and Te at 400 eV": -24.1, "Ti_sv_GW and Te_sv_GW at 900 eV": 0.0}}, {"distance_Å": 1.6, "all_electrons_eV": 13.25, "VASP_eV": {"Ti and Te at 400 eV": 9.838, "Ti_pv and Te at 400 eV": 11.34, "Ti_sv_GW and Te_sv_GW at 900 eV": 13.19}, "error_in_%": {"Ti and Te at 400 eV": -25.7, "Ti_pv and Te at 400 eV": -14.4, "Ti_sv_GW and Te_sv_GW at 900 eV": -0.4}}, {"distance_Å": 1.8, "all_electrons_eV": 3.004, "VASP_eV": {"Ti and Te at 400 eV": 2.528, "Ti_pv and Te at 400 eV": 2.857, "Ti_sv_GW and Te_sv_GW at 900 eV": 2.966}, "error_in_%": {"Ti and Te at 400 eV": -15.8, "Ti_pv and Te at 400 eV": -4.9, "Ti_sv_GW and Te_sv_GW at 900 eV": -1.3}}, {"distance_Å": 2.0, "all_electrons_eV": -1.722, "VASP_eV": {"Ti and Te at 400 eV": -1.798, "Ti_pv and Te at 400 eV": -1.729, "Ti_sv_GW and Te_sv_GW at 900 eV": -1.739}}, {"distance_Å": 2.2, "all_electrons_eV": -3.624, "VASP_eV": {"Ti and Te at 400 eV": -3.671, "Ti_pv and Te at 400 eV": -3.613, "Ti_sv_GW and Te_sv_GW at 900 eV": -3.627}}]}, "notes_on_the_results": {"doubts": ["At 1.3, 1.4 Å a coupled-cluster amplitude is over 0.25, so one determinant describes the pair poorly, and MP2 and CCSD(T) are less sure there."]}, "run_times": ["a free atom's levels in PySCF, in r²SCAN and then Hartree–Fock, to choose its frozen core, 2 runs (1 atoms): 5 s each on 16 vCPUs (AMD EPYC).", "all-electron runs of a free atom in PySCF: a search of its configurations in r²SCAN, and then LDA, PBE0, ωB97M-V, Hartree–Fock, MP2 and CCSD(T), 2 runs (1 atoms): 135 to 182 s each on 16 vCPUs (AMD EPYC).", "all-electron runs of the pair at each distance in PySCF: a search of its configurations in r²SCAN, and then LDA, PBE0, ωB97M-V, Hartree–Fock, MP2 and CCSD(T) (2 atoms): 8,029 s on 32 vCPUs (AMD EPYC).", "a search of the pair's configurations, in all-electron Hartree–Fock in PySCF (2 atoms): 2,398 s on 16 vCPUs (AMD EPYC).", "all-electron runs of a free atom in PySCF, from each high-spin filling of its s and d orbitals: r²SCAN, LDA, PBE0, ωB97M-V, Hartree–Fock, MP2 and CCSD(T) (1 atoms): 83 s on 16 vCPUs (Intel Xeon).", "all-electron r²SCAN single points without spin in PySCF, of the pair and its atoms (2 atoms): 167 s on 16 vCPUs (AMD EPYC)."]}